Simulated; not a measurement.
{"reaction": "[CeO(H₂O)₆]²⁺ + 2 H₂O + H⁺ + e⁻ ⇌ [Ce(OH)(H₂O)₈]²⁺", "what": "Reduction of Ce(IV) with only water's ligands, at a net charge of +2, to Ce(III), with a proton for each electron", "about": "An equilibrium in water at 25 °C and infinite dilution, of the sort that decides what wet etches, cleans and polishes dissolve and keep in solution. A complex here has one central atom, and is given in its lowest form found, with whatever number of bound waters that has. Ions and ligands are crossed to fill series, so many of these species would really precipitate, polymerise or react further, or form too slowly to be seen, and none of that is considered.", "series": ["Reduction of M(IV) with only water's ligands, at a net charge of +2, to M(III), with a proton for each electron", "Reduction of Ce(IV) with only water's ligands, at a net charge of q, to Ce(III), with a proton for each electron"], "method": {"solvent": "There are two models of the water, both inside a continuum. The fuller one gives each solute 12 explicit outer waters, beyond any that are bound to its centre. The other has no outer waters. The continuum has no hydrogen bonds, and hydrates small or highly charged ions too weakly, so without outer waters a reaction that neutralises charge is often too favourable by many powers of ten.", "structures": "The learned potential OrbMol-v2, with a cheap continuum and corrections from DFT, searched the number of bound waters, the donors, the protons' places, the shape and the conformation. The lowest forms were then relaxed in B3LYP-D4 by PySCF, in C-PCM water with SMD's radii, with def2-SVP on H to F, def2-TZVP on heavier atoms (less the main groups' f functions), and diffuse functions on N, chalcogens and halogens. They were ranked by their free energy in ωB97M-V, the main method, less 8 kJ/mol for each bound water, which is our estimate of its gain from outer waters. The lowest was given outer waters, as were any close second and any likely form with one or two more bound waters, which may last only among outer ones. The lowest of those was then taken, by that method and the potential's vibrations, or by DFT's own where those were in doubt. It's used in every method. The model with no outer waters uses the form from which that cluster was begun, which needn't be its own lowest. Except under its clusters, a species is described below as it is with no outer waters.", "outer_waters": "The learned potential searched about 250 arrangements of the outer waters on that form, and B3LYP-D4 relaxed the whole of the likeliest cluster in which the solute keeps its protons and ligands. Its vibrations are from one-sided differences of DFT's forces, less the potential's estimate of their anharmonic error. A solute X has the chemical potential of X(H₂O)₁₂, less that of (H₂O)₁₂ at a twelfth of the liquid's concentration. One minimum so stands for the liquid's many arrangements. Bound waters may come off as it relaxes, which leaves more than 12 outer ones, and those further ones are subtracted at water's own chemical potential. The solute's conformation isn't searched again among the waters, so it may keep an inner hydrogen bond that they would really open. A free ligand, or an ion with only water's ligands, usually has the mean of two or three independent searches. Any CCSD(T) value with outer waters is ωB97M-V's, plus what CCSD(T) changes in the reaction without them, in which each proton is for this counted as H₃O⁺ less H₂O. There is none if a species has another form among the waters.", "free_energies": "All methods share the terms for nuclear motion: a rigid rotor with B3LYP-D4's unscaled harmonic vibrations, from differences of its forces, with Grimme's free-rotor entropy for modes under about 100 cm⁻¹. Small imaginary wavenumbers, which waters' nearly free turns often give, count as real. The terms include the spin's multiplicity and the symmetry number, which for a complex and its clusters is that of its donors on the nearest ideal polyhedron, halved if it's chiral and its ligand isn't. A linear complex has the whole molecule's, if that is larger. Other forms, conformers and orbital degeneracy aren't counted. Solutes are at 1 mol/L, and water is the pure liquid.", "stand_ins": "So it searched again, with a closed-shell element standing in for the centre, for the outer waters of [CeO(H₂O)₆]²⁺, and for the forms and outer waters of [Ce(OH)(H₂O)₇]²⁺. DFT relaxed both results with the real element, and the second was taken if it was clearly lower or a new form.", "energies": "Final energies are single points by PySCF, in the def2-TZVPD basis with density fitting, in SMD's continuum of water at 25 °C, with SMD18's radii for Br and I and at least 2 Å for each metal. Elements past Kr have def2's scalar-relativistic core potentials, and there is no other relativity, no spin–orbit coupling and no counterpoise correction. The second continuum is C-PCM, with 1.2 times the van der Waals radii (1.32 Å for H, and at least 2.4 Å for metals) and no surface tensions. The values in a vacuum are on the same structures. There most ions with two or more negative charges don't bind their last electrons, which only the basis holds in. Ce has def2-TZVP, with no diffuse functions. Open shells are unrestricted. Several fillings of the centre's open shell were tried where its levels lie close. ", "water": "With outer waters, a water molecule's chemical potential is the step from (H₂O)₁₂ to (H₂O)₁₃, by the means of about 16 searches of each. Without them, it's that of one molecule in the continuum, at 55.34 mol/L.", "electrons": "The electron is at the standard hydrogen electrode, with H₂ gas at 1 bar calculated in the same method.", "properties": "Charges, spins and Wiberg's bond orders are of ωB97M-V's orbitals in SMD, in intrinsic atomic orbitals that are built on the free atoms' Hartree–Fock orbitals. The frontier levels are that calculation's too, where the lowest empty one is often a diffuse state, and the dipole is about the centre of mass.", "tests": "Of 464 species that were searched again with twice the starts, 13 came out over 14 kJ/mol lower with outer waters, which is 2.5 powers of ten in a constant, and 13 as much higher. The largest fall was 25 kJ/mol. Of 925 searches of outer waters on ions that had several, 1 ended over 25 kJ/mol above their middle one, or the lower of two. Such a stray is left out, but wouldn't be noticed in a complex with a ligand, which nearly always has only one. In 189 reactions with no outer waters, ωB97M-V/def2-QZVPPD was 2.9 kJ/mol from the main method on average (4.2% of their free energies' mean size). In 189 reactions with no outer waters, ωB97M-V by Psi4 was 0.9 kJ/mol from the main method on average (1.3% of their free energies' mean size).", "runs": "The runs below include those on rival forms, whose warnings needn't apply to the forms that are used."}, "results": [{"model": "with 12 outer waters", "equation": "[CeO(H₂O)₆]²⁺ + 2 H₂O + H⁺ + e⁻ ⇌ [Ce(OH)(H₂O)₈]²⁺", "known_error": "Against 76 potentials that were measured, or follow from measured constants, ωB97M-V's values with 12 outer waters were 0.20 V off on average (34% of their mean size), with a mean error of +0.12. The other methods' average misses were: PBE0-D3(BJ) 0.19, r²SCAN-D4 0.31, CCSD(T) 0.08 (on 12). Between like-charged cases that differ only in the ion or the ligand, the 104 changes were off by 35% of their measured mean size, and 96% of the 83 of 0.2 V or more had the right sign. Within one oxidation state, the 46 changes were off by 14% of their measured mean size, and 100% of the 35 of 0.2 V or more had the right sign. The check of ωB97M-V, whose marks were 0.3 V, 50% and 85%, was passed. For the 7 with this case's charges, the mean error was +0.11, with a standard deviation of 0.21. For the 3 with this ion, the mean error was +0.38. For the 47 with only water's ligands, the mean error was +0.14, with a standard deviation of 0.27.", "scatter": "Independent searches of one solute's outer waters scatter by about 6 kJ/mol, which here is a standard deviation of about 0.06 in the value.", "standard potential against the hydrogen electrode, in V": {"ωB97M-V": 1.6, "PBE0-D3(BJ)": 1.47, "r²SCAN-D4": 0.83}, "agreement": "The 3 methods agree in sign, and span 0.77, or 48% of ωB97M-V's value. They share the structures and the model of the water, whose errors aren't in that spread."}, {"model": "with no outer waters", "equation": "[CeO(H₂O)₆]²⁺ + H₂O + H⁺ + e⁻ ⇌ [Ce(OH)(H₂O)₇]²⁺", "known_error": "Against 76 potentials that were measured, or follow from measured constants, ωB97M-V's values with no outer waters were 0.47 V off on average (83% of their mean size), with a mean error of +0.43. The other methods' average misses were: PBE0-D3(BJ) 0.36, r²SCAN-D4 0.27, LC-ωPBE-D3(BJ) 0.44, CCSD(T) 0.29 (on 12). Between like-charged cases that differ only in the ion or the ligand, the 104 changes were off by 29% of their measured mean size, and 99% of the 83 of 0.2 V or more had the right sign. Within one oxidation state, the 46 changes were off by 18% of their measured mean size, and 100% of the 35 of 0.2 V or more had the right sign. The check of ωB97M-V, whose marks were 0.3 V, 50% and 85%, was missed. For the 7 with this case's charges, the mean error was +0.40, with a standard deviation of 0.06. For the 3 with this ion, the mean error was +0.79. For the 47 with only water's ligands, the mean error was +0.43, with a standard deviation of 0.37.", "standard potential against the hydrogen electrode, in V": {"ωB97M-V": 1.45, "PBE0-D3(BJ)": 1.4, "r²SCAN-D4": 0.7, "LC-ωPBE-D3(BJ)": 1.56}, "agreement": "The 4 methods agree in sign, and span 0.86, or 59% of ωB97M-V's value. They share the structures and the model of the water, whose errors aren't in that spread.", "in_another_continuum": {"ωB97M-V in C-PCM": 1.61}}], "change_per_unit_of_pH_V": -0.059, "free_energy's_parts_kJ_per_mol, with H₂ as the reductant": {"ωB97M-V energy in a vacuum": -294.5, "ωB97M-V SMD solvation": 109.7, "B3LYP-D4 nuclear motion, with spin and symmetry": 44.4, "total with no outer waters": -140.4, "ωB97M-V change to the model with outer waters": -14.2, "total with 12 outer waters": -154.5}, "species": [{"species": "[CeO(H₂O)₆]²⁺", "spin": "singlet", "coordination_number": 7, "shape": "pentagonal bipyramidal", "opposite_each_other": ["H₂O and O"], "bonds_to_the_centre": [{"donor": "O", "B3LYP-D4_lengths_Å": [1.826], "ωB97M-V_bond_orders": [2.3]}, {"donor": "H₂O", "B3LYP-D4_lengths_Å": [2.548, 2.55, 2.553, 2.555, 2.556, 2.571], "ωB97M-V_bond_orders": [0.32, 0.32, 0.32, 0.31, 0.32, 0.32]}], "ωB97M-V_charges_e": {"Ce": 1.36, "H₂O, on average": 0.18, "O": -0.45}, "most_positive_proton": {"on": "O", "ωB97M-V_charge_e": 0.434, "B3LYP-D4_bond_length_Å": 0.971}, "ωB97M-V_levels_eV": {"highest filled": -11.05, "lowest empty": -0.333}, "ωB97M-V_dipole_D": 16.04, "ωB97M-V_SMD_solvation_energy_kJ_per_mol": -1016.9, "B3LYP-D4_zero_point_energy_kJ_per_mol": 374.8, "symmetry_number": 5, "searched": {"relaxations by the learned potential": 264, "constitutions ranked by DFT": 18, "forms that DFT began to relax": 11}, "other_forms": [{"form": "[CeO(H₂O)₇]²⁺", "spin": "singlet", "shape": "dodecahedral", "donors": {"H₂O": 7, "O": 1}, "free_energy_above_it_with_no_outer_waters_kJ_per_mol": {"ωB97M-V": 1.4, "PBE0-D3(BJ)": 5.3, "r²SCAN-D4": -2.7, "LC-ωPBE-D3(BJ)": 7.8}}, {"form": "[CeO(H₂O)₅]²⁺", "spin": "singlet", "shape": "octahedral", "donors": {"O": 1, "H₂O": 5}, "free_energy_above_it_with_no_outer_waters_kJ_per_mol": {"ωB97M-V": 8.7, "PBE0-D3(BJ)": 5.0, "r²SCAN-D4": 11.4, "LC-ωPBE-D3(BJ)": 2.1}}], "B3LYP-D4_harmonic_wavenumbers_cm⁻¹": "39i 22i 24 44 48 61 65 69 83 92 97 101 115 122 126 129 140 208 215 221 239 249 256 272 283 290 298 318 320 408 413 417 420 424 433 741 1560 1561 1561 1567 1568 1569 3738 3749 3751 3752 3753 3754 3820 3827 3830 3831 3834 3834", "B3LYP-D4_atoms_Å": "Ce 0.000 0.000 0.000; O 0.746 -0.945 2.272; O -2.204 -1.100 0.668; O 1.525 1.875 0.828; O -1.420 1.773 1.159; O -0.494 0.619 -1.645; O 2.387 -0.460 -0.763; O -0.063 -2.397 -0.885; H 0.557 -1.886 2.420; H 1.691 -0.835 2.471; H -2.230 -2.069 0.608; H -2.565 -0.881 1.542; H 1.278 2.328 1.650; H 2.471 1.673 0.913; H -2.334 1.860 0.842; H -1.487 1.706 2.125; H 2.461 -0.929 -1.610; H 2.927 -0.973 -0.139; H 0.453 -3.045 -0.379; H 0.223 -2.504 -1.807", "forms_compared_with_outer_waters": {"about": "Each is from its own search, and as DFT left it. Their free energies are by ωB97M-V and the learned potential's vibrations, and are unsure by about 10 kJ/mol. ", "forms": [{"form": "[CeO(H₂O)₆]²⁺", "spin": "singlet", "shape": "pentagonal bipyramidal", "donors": {"H₂O": 6, "O": 1}, "free_energy_kJ_per_mol": 0}, {"form": "[CeO(H₂O)₇]²⁺", "spin": "singlet", "shape": "dodecahedral", "donors": {"H₂O": 7, "O": 1}, "free_energy_kJ_per_mol": 13}]}, "its_clusters_with_outer_waters": [{"hydrogen_bonds_given_to_the_outer_waters": 11, "hydrogen_bonds_taken_from_them": 1, "ωB97M-V_charge_on_them_e": 0.63, "B3LYP-D4_bonds_to_the_centre_Å": {"O": [1.838], "H₂O": [2.539, 2.541, 2.554, 2.576, 2.581, 2.593]}, "ωB97M-V_chemical_potential_less_that_with_no_outer_waters_kJ_per_mol": -1.7}, {"hydrogen_bonds_given_to_the_outer_waters": 11, "hydrogen_bonds_taken_from_them": 3, "ωB97M-V_charge_on_them_e": 0.61, "B3LYP-D4_bonds_to_the_centre_Å": {"O": [1.838], "H₂O": [2.518, 2.523, 2.559, 2.565, 2.571, 2.577]}, "ωB97M-V_chemical_potential_less_that_with_no_outer_waters_kJ_per_mol": -2.1}], "the_first_cluster's_B3LYP-D4_atoms_Å": "Ce 0.000 0.000 0.000; O 0.827 -0.315 2.419; O -2.065 -0.690 1.311; O 1.505 2.049 -0.247; O -1.368 2.110 0.634; O -0.714 -0.067 -1.692; O 2.387 -0.733 -0.654; O 0.127 -2.528 0.200; H 0.350 -1.052 2.832; H 1.803 -0.542 2.484; H -2.038 -1.610 1.666; H -2.229 -0.093 2.074; H 1.261 2.755 0.391; H 2.438 1.831 -0.024; H -1.873 1.937 1.461; H -0.751 2.825 0.897; H 3.021 -0.119 -0.229; H 2.599 -1.607 -0.255; H -0.513 -2.901 0.854; H 1.016 -2.822 0.499; O 3.418 -0.860 2.530; H 3.772 -0.153 1.940; H 3.745 -0.667 3.438; O -1.748 -3.297 2.033; H -2.417 -3.981 1.774; H -1.440 -3.538 2.919; O 3.964 1.198 0.770; H 3.847 1.932 1.433; H 4.826 1.364 0.318; O 3.443 3.214 2.504; H 2.562 3.505 2.193; H 3.277 2.888 3.418; O 0.318 1.989 3.823; H 0.522 1.160 3.327; H 1.101 2.114 4.405; O 4.117 -0.216 5.139; H 5.066 -0.145 5.331; H 3.777 -0.852 5.789; O 2.753 -2.963 0.928; H 3.115 -2.367 1.625; H 3.397 -3.674 0.798; O 2.814 2.226 5.037; H 3.280 1.365 5.161; H 3.026 2.757 5.819; O 6.352 1.571 -0.549; H 6.232 2.035 -1.393; H 6.986 2.120 -0.060; O -3.590 -5.112 1.191; H -4.299 -5.293 1.829; H -3.208 -5.983 0.998; O 0.664 3.715 1.785; H 0.404 4.629 1.977; H 0.482 3.177 2.605; O -2.325 1.375 3.139; H -1.530 1.658 3.639; H -3.093 1.680 3.643"}, {"species": "[Ce(OH)(H₂O)₇]²⁺", "spin": "doublet", "spins_tried": ["doublet"], "ωB97M-V_⟨S²⟩": 0.751, "coordination_number": 8, "shape": "dodecahedral", "bonds_to_the_centre": [{"donor": "OH", "B3LYP-D4_lengths_Å": [2.184], "ωB97M-V_bond_orders": [0.96]}, {"donor": "H₂O", "B3LYP-D4_lengths_Å": [2.591, 2.614, 2.615, 2.617, 2.619, 2.66, 2.712], "ωB97M-V_bond_orders": [0.29, 0.28, 0.28, 0.28, 0.28, 0.25, 0.22]}], "ωB97M-V_charges_e": {"Ce": 1.4, "H₂O, on average": 0.15, "OH": -0.45}, "ωB97M-V_spin_on_the_centre": 1.01, "most_positive_proton": {"on": "O", "ωB97M-V_charge_e": 0.428, "B3LYP-D4_bond_length_Å": 0.97}, "ωB97M-V_levels_eV": {"highest filled": -8.641, "lowest empty": 0.228}, "ωB97M-V_dipole_D": 11.41, "ωB97M-V_SMD_solvation_energy_kJ_per_mol": -938.0, "B3LYP-D4_zero_point_energy_kJ_per_mol": 461.0, "symmetry_number": 1, "searched": {"relaxations by the learned potential": 523, "constitutions ranked by DFT": 18, "forms that DFT began to relax": 17}, "other_forms": [{"form": "[Ce(OH)(H₂O)₆]²⁺", "spin": "doublet", "shape": "pentagonal bipyramidal", "donors": {"H₂O": 6, "OH": 1}, "free_energy_above_it_with_no_outer_waters_kJ_per_mol": {"ωB97M-V": 1.4, "PBE0-D3(BJ)": -3.7, "r²SCAN-D4": 3.4, "LC-ωPBE-D3(BJ)": -4.9}}, {"form": "[Ce(OH)(H₂O)₅]²⁺", "spin": "doublet", "shape": "octahedral", "donors": {"H₂O": 5, "OH": 1}, "free_energy_above_it_with_no_outer_waters_kJ_per_mol": {"ωB97M-V": 9.3, "PBE0-D3(BJ)": 0.7, "r²SCAN-D4": 11.9, "LC-ωPBE-D3(BJ)": -2.2}}], "B3LYP-D4_harmonic_wavenumbers_cm⁻¹": "63i 14 39 46 64 73 78 86 89 93 98 105 112 115 122 123 124 133 148 169 181 194 200 207 213 222 231 234 238 245 252 265 270 273 283 318 342 371 392 401 405 438 439 508 1548 1559 1565 1566 1574 1578 1581 3745 3761 3762 3763 3764 3764 3765 3837 3841 3842 3842 3843 3843 3844 3869", "B3LYP-D4_atoms_Å": "Ce 0.000 0.000 0.000; O -0.200 2.459 -0.867; O 0.240 -0.992 -2.457; O 0.999 0.458 1.887; O -2.227 0.042 -1.548; O 2.295 0.717 -1.024; O -1.503 -1.962 0.781; O 1.446 -2.175 0.169; O -1.982 1.139 1.277; H 0.153 2.628 -1.755; H -1.094 2.837 -0.870; H 0.708 -1.818 -2.653; H -0.674 -1.126 -2.757; H 1.470 0.646 2.706; H -2.521 0.923 -1.826; H -3.015 -0.374 -1.165; H 2.327 0.831 -1.987; H 2.691 1.523 -0.658; H -2.449 -1.921 0.571; H -1.219 -2.856 0.533; H 1.688 -2.624 -0.656; H 2.281 -2.058 0.650; H -1.971 1.040 2.242; H -2.881 0.897 1.003", "forms_compared_with_outer_waters": {"about": "Each is from its own search, and as DFT left it. Their free energies are by ωB97M-V and the learned potential's vibrations, and are unsure by about 10 kJ/mol. ", "forms": [{"form": "[Ce(OH)(H₂O)₈]²⁺", "spin": "doublet", "shape": "capped square antiprismatic", "donors": {"H₂O": 8, "OH": 1}, "free_energy_kJ_per_mol": 0}, {"form": "[Ce(OH)(H₂O)₆]²⁺", "spin": "doublet", "shape": "pentagonal bipyramidal", "donors": {"H₂O": 6, "OH": 1}, "free_energy_kJ_per_mol": 0}, {"form": "[Ce(OH)(H₂O)₇]²⁺", "spin": "doublet", "shape": "square antiprismatic", "donors": {"H₂O": 7, "OH": 1}, "free_energy_kJ_per_mol": 1}]}, "its_clusters_with_outer_waters": [{"its_form_in_this_cluster": {"form": "[Ce(OH)(H₂O)₈]²⁺", "spin": "doublet", "shape": "capped square antiprismatic", "donors": {"H₂O": 8, "OH": 1}}, "hydrogen_bonds_given_to_the_outer_waters": 15, "hydrogen_bonds_taken_from_them": 7, "ωB97M-V_charge_on_them_e": 0.39, "B3LYP-D4_bonds_to_the_centre_Å": {"OH": [2.443], "H₂O": [2.551, 2.615, 2.622, 2.638, 2.661, 2.682, 2.699, 2.852]}, "ωB97M-V_chemical_potential_less_that_with_no_outer_waters_kJ_per_mol": -0.8}, {"hydrogen_bonds_given_to_the_outer_waters": 13, "hydrogen_bonds_taken_from_them": 6, "ωB97M-V_charge_on_them_e": 0.37, "B3LYP-D4_bonds_to_the_centre_Å": {"OH": [2.375], "H₂O": [2.533, 2.617, 2.617, 2.618, 2.638, 2.662, 2.665]}, "ωB97M-V_chemical_potential_less_that_with_no_outer_waters_kJ_per_mol": -13.3}], "the_first_cluster's_B3LYP-D4_atoms_Å": "Ce 0.000 0.000 0.000; O 0.830 2.657 0.618; O 1.212 -2.103 -1.031; O -0.839 1.916 -1.262; O 1.373 0.737 -2.156; O 2.593 -0.101 0.679; O -2.071 0.936 1.309; O 0.281 -0.056 2.599; O -1.974 -0.782 -1.414; O -1.080 -2.285 0.945; H 0.214 2.710 -0.164; H 0.289 2.924 1.396; H 2.120 -1.885 -1.333; H 0.782 -2.568 -1.789; H -1.712 2.216 -0.964; H 0.876 1.561 -2.300; H 2.328 0.989 -2.143; H 2.996 0.797 0.722; H 3.111 -0.572 -0.013; H -2.807 1.248 0.731; H -2.431 0.267 1.934; H -0.522 -0.404 3.031; H 1.018 -0.634 2.896; H -2.064 -0.337 -2.284; H -2.122 -1.745 -1.540; H -0.293 -2.810 1.239; H -1.471 -2.815 0.217; O 0.283 -0.748 -4.274; H -0.540 -0.215 -4.227; H 0.833 -0.323 -3.579; O -2.328 -1.142 3.041; H -2.036 -1.769 2.335; H -2.992 -1.600 3.575; O 1.296 -3.585 1.332; H 1.429 -3.162 0.454; H 1.801 -3.019 1.954; O 3.482 2.493 0.439; H 2.526 2.746 0.527; H 3.978 3.030 1.073; O -2.006 -3.519 -1.393; H -2.756 -4.077 -1.648; H -1.341 -3.582 -2.120; O 4.026 1.387 -1.994; H 4.423 1.969 -2.658; H 3.979 1.904 -1.153; O 2.531 -1.624 2.894; H 2.784 -1.049 2.128; H 3.256 -1.575 3.534; O -1.771 0.955 -3.528; H -2.488 1.509 -3.867; H -1.386 1.432 -2.722; O -0.020 -3.200 -3.216; H 0.468 -3.848 -3.746; H 0.040 -2.331 -3.703; O -1.023 3.124 2.627; H -0.735 2.860 3.513; H -1.467 2.325 2.254; O -3.807 2.032 -0.473; H -4.245 1.413 -1.077; H -4.518 2.599 -0.136; O 3.834 -1.299 -1.488; H 4.105 -0.410 -1.812; H 4.648 -1.809 -1.361"}], "run_times": ["a search by a learned potential (OrbMol-v2, with a cheap continuum), with single points by B3LYP-D4 in C-PCM water in PySCF, 3 runs (3 to 26 atoms): 18 to 638 s each on 8 vCPUs (AMD EPYC).", "relaxation of the likeliest forms by B3LYP-D4 in C-PCM water, in PySCF, 6 runs (21 to 27 atoms): 221 to 1,702 s each on 16 vCPUs (AMD EPYC, Intel Xeon).", "a search by a learned potential (OrbMol-v2, with a cheap continuum), with single points and forces by B3LYP-D4 in C-PCM water in PySCF, 2 runs (26 to 27 atoms): 675 to 682 s each on 8 vCPUs (AMD EPYC).", "relaxation of the likeliest forms by B3LYP-D4 in C-PCM water, in PySCF (3 atoms): 17 s on 4 vCPUs (AMD EPYC).", "vibrations by B3LYP-D4 in C-PCM water, in PySCF, 2 runs (2 to 3 atoms): 5 to 7 s each on 4 vCPUs (AMD EPYC).", "def2-TZVPD single points in PySCF, in four functionals in SMD water, and in ωB97M-V also in C-PCM and a vacuum, 15 runs (2 to 26 atoms): 5 to 1,365 s each on 4 vCPUs (AMD EPYC, Intel Xeon).", "vibrations by B3LYP-D4 in C-PCM water, in PySCF, 6 runs (17 to 24 atoms): 331 to 901 s each on 16 vCPUs (AMD EPYC).", "a search for forms with more bound waters by a learned potential (OrbMol-v2, with a cheap continuum), with single points by B3LYP-D4 in C-PCM water in PySCF, 2 runs (26 to 27 atoms): 119 to 196 s each on 8 vCPUs (AMD EPYC).", "a search of outer waters by a learned potential (OrbMol-v2, with a cheap continuum), 12 runs (56 to 63 atoms): 976 to 2,081 s each on 32 vCPUs (AMD EPYC, Intel Xeon).", "relaxation with outer waters by B3LYP-D4 in C-PCM water, in PySCF, 20 runs (57 to 63 atoms): 1,275 to 3,915 s each on 32 vCPUs (AMD EPYC, Intel Xeon).", "a search of outer waters by a learned potential (OrbMol-v2, with a cheap continuum), with a closed-shell stand-in for the centre, 12 runs (56 to 63 atoms): 1,053 to 2,366 s each on 32 vCPUs (AMD EPYC, Intel Xeon).", "def2-TZVPD single points in PySCF, in three functionals in SMD water, 12 runs (56 to 63 atoms): 705 to 2,194 s each on 32 vCPUs (AMD EPYC, Intel Xeon).", "relaxation with outer waters by B3LYP-D4 in C-PCM water, in PySCF, 4 runs (56 atoms): 1,363 to 2,234 s each on 16 vCPUs (AMD EPYC).", "vibrations with outer waters by B3LYP-D4 in C-PCM water, in PySCF, 18 runs (56 to 63 atoms): 2,043 to 3,685 s each on 32 vCPUs (AMD EPYC, Intel Xeon).", "a search by a learned potential (OrbMol-v2, with a cheap continuum and a closed-shell stand-in for the centre), with single points by B3LYP-D4 in C-PCM water in PySCF (27 atoms): 335 s on 32 vCPUs (AMD EPYC).", "a search by a learned potential (OrbMol-v2, with a cheap continuum and a closed-shell stand-in for the centre), with single points and forces by B3LYP-D4 in C-PCM water in PySCF (27 atoms): 762 s on 8 vCPUs (AMD EPYC).", "relaxation by B3LYP-D4 in C-PCM water, in PySCF (2 atoms): 17 s on 4 vCPUs (AMD EPYC)."]}